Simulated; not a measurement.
{"formula": "Li3NdBi2", "space_group": "P-3m1", "property": "electric field gradients and quadrupole couplings", "method": {"name": "r²SCAN", "program": "our DFT code", "known_error": "In our tests on 74 crystals, 83 quadrupole couplings of various elements lay typically 10% from the measured ones, and within 25% four times in five, though small ones can be far off."}, "notes": ["The gradients are for atoms at rest. Vzz is the tensor's principal value of largest size. A coupling is the size of eQVzz/h, for the isotope's tabulated quadrupole moment Q (Stone, IAEA, INDC(NDS)-0833, 2021, and for Bi arXiv:2503.19488). A site's number counts its element's sites in the structure's order. The gradients are calculated with harder PAW data than usual, which can change the gradients at elements other than Bi by about a tenth.", "Spin–orbit coupling is left out, which can move the gradients at and beside Bi. In our tests it moved some heavy elements' by next to nothing, and Bi's in Bi₂Se₃ by over half.", "In our tests on five metals of lanthanides with 4f in the core, each relaxed in both codes, our DFT code's and VASP's gradients at atoms other than the lanthanide and Pt differed by up to a quarter, and small ones and their asymmetries by more.", "Any hyperfine field from the 4f moments of Nd is left out.", "The remaining notes are on the crystal's structure and ground state.", "Nd is calculated as trivalent, with its 4f electrons held in the core, so their moment and levels are left out. Its PAW file is pslibrary's, regenerated with an added f projector that was set by agreement with VASP.", "The ground state's values with spin–orbit coupling are our DFT code's without it, plus the changes that VASP finds in r²SCAN, since our DFT code can't add it with our PAW files that hold 4f electrons in the core."], "caution": "Some of these results are doubtful; see the notes after them.", "structure": {"cell": {"a": 4.688, "c": 7.48}, "sites": [["Li", "1a", 0, 0, 0], ["Li", "2d", "1/3", "2/3", 0.146], ["Nd", "1b", 0, 0, 0.5], ["Bi", "2d", "1/3", "2/3", 0.7537]], "relaxed_in": "r²SCAN", "starting_structure": "a measured one from the Crystallography Open Database"}, "values": {"sites": {"Li1": {"Vzz_1e21_V_per_m2": -0.02}, "Li2": {"Vzz_1e21_V_per_m2": 0.02}, "Nd": {"Vzz_1e21_V_per_m2": null}, "Bi": {"Vzz_1e21_V_per_m2": 2.7, "asymmetry": 0.0, "Vzz_axis": "along c (towards a neighbouring Li)", "isotope": "209Bi", "quadrupole_coupling_size_MHz": 27.6, "highest_NQR_line_MHz": 4.59}}}, "ground_state": {"method": "r²SCAN", "program": "our DFT code", "energy_above_hull_meV_per_atom": 0, "magnetic_order_without_4f_moments": "none"}, "notes_on_the_results": {"notes": ["In 10²¹ V/m², Vzz comes out as −2.49 (asymmetry 0.00) at Nd. That isn't given as a value, since the 4f electrons are frozen as a round shell, which leaves out their own gradient.", "By Löwdin's projections, Bi's p orbital along the axis of Vzz holds 1.46 electrons, and the two across it 1.47 each on average. These counts move charge from anions to cations, so they compare only between sites with like neighbours, and to about 0.03 electron. In our tests an imbalance of under 0.2 electron followed the gradient poorly.", "At Li1 and Li2, a coarser mesh of k-points may change the gradient by up to a quarter, or by 0.04 × 10²¹ V/m² where it is small.", "At Li1 the asymmetry comes out as 0.00, and 7Li's coupling and highest NQR line as 0.015 and 0.008 MHz. Only Vzz is given as a value, and it shows only that the gradient is near zero, since in a metal so small a one may be mostly the k-mesh's noise.", "At Li2 the asymmetry comes out as 0.00, and 7Li's coupling and highest NQR line as 0.016 and 0.008 MHz. Only Vzz is given as a value, and it shows only that the gradient is near zero, since in a metal so small a one may be mostly the k-mesh's noise.", "The remaining notes are on the crystal's structure and ground state.", "The ground state's bands, in r²SCAN, touch or overlap only slightly, and that functional can close a real gap.", "Spin–orbit coupling takes the ground state's density of states at the Fermi level from 0.03 to 0.09 per eV per atom."]}, "run_times": {"this_property": ["Our DFT code, r²SCAN single point with electric field gradients (6 atoms, 3,300 k-points, 800 eV cutoff): 12 s on 16 vCPUs (AMD EPYC).", "Our DFT code, r²SCAN single point with electric field gradients (6 atoms, 1,728 k-points, 800 eV cutoff): 22 s on 4 vCPUs (AMD EPYC).", "Our DFT code, r²SCAN single point (6 atoms, 756 k-points): 12 s on 4 vCPUs (AMD EPYC).", "Together these used 5.5 vCPU-minutes."]}}